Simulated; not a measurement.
{"formula": "Cs2SF6", "space_group": "P-3m1", "property": "effective masses", "method": {"name": "r²SCAN without spin–orbit coupling or phonons, as the bare bands' conductivity masses, averaged over each edge's carriers at 300 K", "program": "The DFT code and BoltzTraP2 26.3.1", "known_error": "We have no test on bands as narrow as its holes', whose masses depend strongly on the functional, and whose real carriers often hop as small polarons, while in our tests the electrons' masses of 12 semiconductors were 8% off HSE06's."}, "notes": ["A carrier's mass is the harmonic mean over directions.", "The distance to the next band is the least at one k-point, among the states within 0.1 eV of the edge.", "Values are capped at 50 mₑ. A heavier mass is only rough, and the interpolation's noise can make it far too light.", "The remaining notes are on the crystal's structure and ground state.", "The gap of a halide in r²SCAN is typically 25 to 35% too narrow, by our tests."], "caution": "The crystal's structure or ground state is in some doubt; see the notes after the results.", "structure": {"cell": {"a": 6.17, "c": 5.035}, "sites": [["Cs", "2d", "1/3", "2/3", 0.2968], ["S", "1a", 0, 0, 0], ["F", "6i", 0.1448, 0.8552, 0.7927]], "relaxed_in": "r²SCAN", "starting_structure": "a calculated one from the Open Quantum Materials Database"}, "values": {"electron_mass_mₑ": 1.6, "electron_masses_by_direction_mₑ": {"in the ab plane": 1.3, "along c": 3.4}, "electron_density_of_states_mass_mₑ": 1.7, "effective_density_of_conduction_states_at_300_K_per_cm3": 5.5e+19, "conduction_bottom_at": "Γ", "distance_to_the_next_conduction_band_eV": 0.53, "hole_mass_mₑ": 14, "hole_masses_by_direction_mₑ": {"in the ab plane": 10, "along c": "over 50"}, "hole_density_of_states_mass_mₑ": 21, "effective_density_of_valence_states_at_300_K_per_cm3": 2.4e+21, "valence_top_at": "H", "distance_to_the_next_valence_band_eV": 2.54}, "ground_state": {"method": "r²SCAN", "program": "dft", "energy_above_hull_meV_per_atom": 65, "magnetic_order": "none"}, "notes_on_the_results": {"notes": ["Holes, whose edge lies at H: 10.3 mₑ in the ab plane and 60 along c, with a harmonic mean of 14.2. Their density-of-states mass, with all bands and valleys, is 21.0 mₑ. At the edge's own wavevector, the next band lies 2.72 eV lower. Among the states within 0.1 eV of the edge, that vertical distance falls to about 2.54 eV.", "The remaining notes are on the crystal's structure and ground state.", "Another structure of this formula, one from Alexandria in space group Fm-3m, lies 7 meV per atom below the crystal."]}, "run_times": {"this_property": ["r²SCAN single point with band energies, 3 runs (9 atoms, 80 k-points): from 8 s (bands at 29 k-points) to 14 s (bands at 148 k-points) on 4 vCPUs (Intel Xeon), summing to 31 s.", "r²SCAN single point with band energies, 2 runs (9 atoms, 80 k-points, bands at 320 k-points): 9 to 11 s each on 16 vCPUs (Intel Xeon).", "BoltzTraP2, band interpolation and Boltzmann transport (9 atoms, 2 bands, 188 irreducible k-points): 5 s on 4 vCPUs (AMD EPYC).", "Together these used 7.7 vCPU-minutes."]}}